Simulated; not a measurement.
{"formula": "Nb3O5", "space_group": "Cc", "property": "electronic permittivity and Born charges", "method": {"name": "HSE06 perturbation theory, with the ions held, on the structure from r²SCAN, in its magnetic order", "program": "dft", "known_error": "In our tests of HSE06 on 15 magnetic insulators, beside four in which it gave no value or didn't finish, the electronic permittivity was typically 6% from the measured one, and no crystal's mean error was much over 10%, except in two compounds of Eu, whose values were 20 and 51% too high, but no tested crystal had a moment on a 4d or 5d metal."}, "notes": ["The indices and the reflectance, at normal incidence, hold well below the gap and above the vibrations, and the polarisability is by Clausius and Mossotti's relation. A single permittivity is a mean over directions, and the single index and the reflectance follow from the mean electronic permittivity. The principal indices are listed lowest first, and the birefringence is their spread.", "Tensors have x along a and y in the plane of a and b, and a Born tensor is that of the atom at its site's listed position, with a row for each direction of the field. An element's sites are numbered in the structure's order.", "The structure's stability wasn't tested in HSE06.", "The remaining notes are on the crystal's structure and ground state.", "r²SCAN can choose the wrong magnetic order, or give one to a crystal that really has none."], "caution": "Some of these results are doubtful; see the notes after them.", "values": {"electronic_permittivity": 12.4, "refractive_index": 3.52, "principal_refractive_indices": [2.946, 3.684, 3.868], "birefringence": 0.922, "reflectance_below_the_gap": 0.311, "electronic_polarisability_Å3_per_formula_unit": 17.9, "electronic_permittivity_tensor": [[8.71, 0, 0.45], [0, 13.6, 0], [0.45, 0, 14.9]], "born_charges_e": [{"site": "Nb1", "mean": 5.19, "tensor": [[5.43, -0.65, 0.9], [-0.14, 4.89, -0.57], [0.36, 1.62, 5.26]]}, {"site": "Nb2", "mean": 2.33, "tensor": [[2.95, -1.12, 0.43], [-1.7, 1.89, -1.33], [0.61, -2.0, 2.17]]}, {"site": "Nb3", "mean": 4.14, "tensor": [[4.17, 0.24, -0.4], [-0.19, 4.68, 1.24], [1.12, 0.4, 3.58]]}, {"site": "O1", "mean": -1.23, "tensor": [[-1.73, 0.15, 0.94], [-0.29, -0.23, 0.98], [1.08, 0.45, -1.73]]}, {"site": "O2", "mean": -1.96, "tensor": [[-1.69, 0.22, 0.67], [-1.02, -1.86, 1.69], [2.01, -0.28, -2.33]]}, {"site": "O3", "mean": -2.37, "tensor": [[-1.39, 0.06, 0.91], [0.68, -3.48, -0.88], [0.64, -0.49, -2.24]]}, {"site": "O4", "mean": -2.69, "tensor": [[-4.41, -1.59, -1.91], [-1.41, -1.7, -0.98], [-2.65, -1.22, -1.94]]}, {"site": "O5", "mean": -3.42, "tensor": [[-3.32, -0.38, -1.55], [0.03, -4.18, 1.11], [-3.17, -0.36, -2.76]]}]}, "structure": {"cell": {"a": 10.638, "b": 5.107, "c": 7.794, "beta": 116.32}, "sites": [["Nb", "4a", 0, 0.0205, 0], ["Nb", "4a", 0.1033, 0.4645, 0.1779], ["Nb", "4a", 0.2176, 0.0091, 0.3718], ["O", "4a", 0.0056, 0.1523, 0.2572], ["O", "4a", 0.1104, 0.3185, 0.9321], ["O", "4a", 0.1991, 0.1718, 0.6224], ["O", "4a", 0.3054, 0.3452, 0.3462], ["O", "4a", 0.4191, 0.1577, 0.0308]], "relaxed_in": "r²SCAN", "starting_structure": "a guess, made by putting other elements into another crystal's structure, and relaxing or resizing it with learned potentials"}, "ground_state": {"method": "r²SCAN", "program": "dft", "energy_above_hull_meV_per_atom": 116, "magnetic_order": "antiferromagnetic"}, "notes_on_the_results": {"notes": ["For one entry of the Born tensor of the site Nb2, PBEsol+U, on its own structure, gives 0.29 e and HSE06 gives −2.00 e. So large a difference is rare in our runs, and either calculation's Born charges may be far off, as may any figure that rests on them.", "Where the gap without exact exchange is narrow or closed, as it is here, HSE06's electronic permittivity can be far off.", "The remaining notes are on the crystal's structure and ground state.", "Another structure of this formula, one built by analogy in space group P2_1/c, lies 30 meV per atom below the crystal.", "In r²SCAN, a gap as narrow as this crystal's is often half the real one, or less."]}, "run_times": {"this_property": ["HSE06 single point (32 atoms, 24 k-points, spin-polarised): 3.4 min on 16 vCPUs (Intel Xeon).", "HSE06 DFPT permittivity and Born charges with their ground state (32 atoms, 24 k-points, further k-points of its own for the field's response, spin-polarised): 40 min on 32 vCPUs (Intel Xeon).", "Together these used 22 vCPU-hours."]}}